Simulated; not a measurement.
{"formula": "Y2Ni3PdSi4", "space_group": "P-4m2", "property": "relaxed structure and formation energy", "method": {"name": "r²SCAN", "program": "dft", "known_error": "On alloys and other crystals with few anions or none in our tests, it missed measured formation enthalpies by 0.05 eV per atom and volumes by 1.5% on average. Its competing phases and elements may have used any of our builds. Put on one zero, their energies agreed within 0.13 meV per atom in nine of ten, but about one magnetic run in fifty ended in another state."}, "notes": ["A learned potential took the relaxation's first steps, and DFT finished it. No distortion of lower symmetry was looked for, except any that an order of spins or orbitals brings, so the crystal may be unstable against one.", "The hull is built from a list of measured and predicted phases of these elements, in the same method. Most of those were relaxed by a learned potential and then loosely by DFT, which in a few left the potential's cell as it was.", "In our tests the cohesive energies of 22 transition metals missed by 0.4 eV per atom on average, and a compound carries its elements' errors in proportion.", "The states at the Fermi level are averaged over about 0.1 eV.", "A label such as Ni1 counts that element's sites, in the structure's order.", "Our list of phases has no other structure of this formula, so none was compared."], "caution": "Some of these results are doubtful; see the notes after them.", "values": {"formation_energy_eV_per_atom": -0.888, "energy_above_hull_meV_per_atom": 11, "cohesive_energy_eV_per_atom": 5.38, "band_gap_eV": 0.0, "states_at_fermi_level_per_eV_per_atom": 0.46, "unenhanced_sommerfeld_coefficient_mJ_per_K2_per_mol_of_atoms": 1.09, "density_g_per_cm3": 6.26, "volume_Å3_per_atom": 15.19, "magnetic_order": "none", "list_of_orders": [{"order": "parallel spins (0.2 μB on Ni)", "energy_meV_per_magnetic_atom": -4.5}, {"order": "no moments", "energy_meV_per_magnetic_atom": 0}], "dimensions_of_bonding": 3, "is_polar": false, "nearest_neighbours_Å": {"Ni–Si": 2.3, "Pd–Si": 2.4, "Y–Si": 3.03}, "neighbours": {"Y": "8 Si (4 at 3.03 and 4 at 3.06 Å), 6 Ni (4 at 3.04 and 2 at 3.18 Å) and 2 Pd at 3.18 Å", "Ni1": "4 Si at 2.40 Å, 4 Pd at 2.81 Å and 4 Y at 3.18 Å", "Ni2": "5 Si at 2.30 Å and 4 Y at 3.04 Å", "Pd": "4 Si at 2.40 Å, 4 Ni at 2.81 Å and 4 Y at 3.18 Å", "Si1 and Si2": "4 Ni at 2.30 Å, 4 Si at 2.81 Å and 4 Y at 3.06 Å", "Si3": "3 Ni (1 at 2.30 and 2 at 2.40 Å), 2 Pd at 2.40 Å and 4 Y at 3.03 Å"}, "shortest_distances_of_other_pairs_Å": {"Ni–Ni": 3.65, "Y–Y": 3.97, "Pd–Pd": 3.97}, "lowest_mixture_of_other_formulas": [{"formula": "YNi2Si2", "space_group": "I4/mmm", "share_of_atoms": 0.75, "formation_energy_eV_per_atom": -0.873, "structure_is_from": "the Materials Project"}, {"formula": "YPd2Si2", "space_group": "I4/mmm", "share_of_atoms": 0.25, "formation_energy_eV_per_atom": -0.976, "structure_is_from": "the Materials Project"}], "energy_above_that_mixture_meV_per_atom": 11}, "structure": {"cell": {"a": 3.974, "c": 9.618}, "sites": [["Y", "2g", 0, 0.5, 0.2577], ["Ni", "1a", 0, 0, 0], ["Ni", "2g", 0, 0.5, 0.6214], ["Pd", "1b", 0.5, 0.5, 0], ["Si", "1c", 0.5, 0.5, 0.5], ["Si", "1d", 0, 0, 0.5], ["Si", "2g", 0, 0.5, 0.8601]], "relaxed_in": "r²SCAN", "before_relaxation": {"source": "a calculated one from the Alexandria database", "space_group": "P-4m2", "cell": {"a": 4.006, "c": 9.656}, "sites": [["Y", "2g", 0, 0.5, 0.2576], ["Ni", "1a", 0, 0, 0], ["Ni", "2g", 0, 0.5, 0.6211], ["Pd", "1b", 0.5, 0.5, 0], ["Si", "1c", 0.5, 0.5, 0.5], ["Si", "1d", 0, 0, 0.5], ["Si", "2g", 0, 0.5, 0.8596]]}}, "notes_on_the_results": {"notes": ["The formation energy is relative to hcp Y (ferromagnetic in r²SCAN, unlike the real metal; the moments lower that metal by about 40 meV per Y atom), ferromagnetic fcc Ni, fcc Pd (ferromagnetic in r²SCAN, unlike the real metal; the moments lower that metal by about 10 meV per Pd atom) and diamond Si.", "This is the lowest state found from eight collinear starts. The list's distances and energies, per magnetic atom, are from rougher runs with fewer k-points, on the structure relaxed from parallel spins. With the two compared states relaxed and with the full k-points, the lowest of them loses its moments. The atoms that count as magnetic here are 1/3 of the Ni."]}, "run_times": {"relaxation_and_ground_state": ["The learned potential PET-OMat, first guess at the structure, which DFT may not use (10 atoms): 12 s on 4 vCPUs (AMD EPYC).", "r²SCAN single point, 11 runs: from 12 s (10 atoms, 200 k-points, light settings) to 71 s (20 atoms, 100 k-points, spin-polarised, light settings) on 4 vCPUs, summing to 5.8 min.", "r²SCAN single point, 4 runs (20 atoms, spin-polarised): from 30 s (128 k-points, light settings) to 44 s (300 k-points) on 16 vCPUs (AMD EPYC), summing to 2.5 min.", "r²SCAN relaxation (10 atoms, 256 k-points, 4 steps): 24 s on 4 vCPUs (AMD EPYC).", "r²SCAN single point with band energies (10 atoms, 294 k-points, bands at 156 k-points): 13 s on 16 vCPUs (AMD EPYC).", "Together these used 68 vCPU-minutes."]}}